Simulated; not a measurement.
{"formula": "La2Ag2O2TeSe", "space_group": "P4mm", "property": "point defect", "of": {"defect": "Ag vacancy"}, "method": {"name": "HSE06 supercell at one k-point, with the atoms held where r²SCAN left them after a search in PBEsol, and corrected for its size", "program": "VASP 6.6.1, with our DFT code for the band gap and the permittivities, and pydefect 0.10.1 for the correction", "known_error": "This sort of defect wasn't checked systematically, but donors' levels deeper than 0.1 eV were 0.3 eV from measured ones on average, and anion vacancies' 0.5 eV; it binds localised holes less deeply than our study in r²SCAN, by up to 2 eV in the widest gaps."}, "notes": ["Charges from +1 to −1 were calculated, in a supercell of 64 atoms whose images lie 11.8 Å apart. There, at one mean-value k-point, away from Γ, VASP relaxed seven defect structures with PBEsol, and then, with r²SCAN, the best at each charge that the defect held. A relaxation stops, often at its first step in the second functional, once it is predicted to gain under 4 meV more in the first or 8 meV in the second, and that gain is counted. One that runs out of steps may have up to 50 meV left. The size correction (after Kumagai and Oba) uses a static permittivity of 17 to 23 by axis.", "A shallow level's depth isn't the hybrid's own, since the model takes its mass and permittivity from the study in r²SCAN.", "The remaining notes are on the crystal's structure and ground state.", "r²SCAN puts Cu's and Ag's filled d levels too high, so such a compound's gap is typically 0.6 to 1.1 eV too narrow, and can close.", "With spin–orbit coupling a gap in r²SCAN is usually too narrow, so it needn't be nearer the real one than the gap without."], "structure": {"cell": {"a": 4.183, "c": 9.701}, "sites": [["Ag", "2c", 0.5, 0, 0], ["La", "1a", 0, 0, 0.3555], ["La", "1b", 0.5, 0.5, 0.5995], ["O", "2c", 0.5, 0, 0.4788], ["Te", "1a", 0, 0, 0.7943], ["Se", "1b", 0.5, 0.5, 0.1888]], "relaxed_in": "r²SCAN", "starting_structure": "a calculated one from the Open Quantum Materials Database"}, "values": {"host_band_gap_eV": 2.05, "stable_charges": [0, -1], "further_charges_may_be_stable": true, "transition_levels": [{"charges": "0/-1", "above_valence_band_eV": 0.03, "below_conduction_band_eV": 2.02, "kind": "shallow acceptor"}]}, "ground_state": {"method": "r²SCAN", "program": "our DFT code", "energy_above_hull_meV_per_atom": 3, "magnetic_order": "none"}, "notes_on_the_results": {"notes": ["VASP then ran HSE06 on two of the defect's structures and on the perfect cell, with the atoms held. Those are the states that were stable in r²SCAN or might become so, and the hybrid hasn't tested any other charge. The valence-band top is the perfect cell's highest level, moved by r²SCAN's step from its k-point to the true top, and the gap of 2.0 eV is HSE06's by our DFT code. These values leave out spin–orbit coupling, which narrows the ground state's gap by 0.19 eV.", "As the Fermi level rises through the gap, the defect's charge goes from 0 to −1. (0/−1) is shallow: no deeper state of its hole was found, and a hydrogen-like model with a calculated band mass of 0.77 free-electron masses binds it by roughly 0.025 eV. No positive state was found to be stable in the gap (but no starting structure put a second hole into the first one's distortion).", "Counting from the valence-band top, the study from r²SCAN's energies, in the same gap, has (0/−1) at 0.10 eV. That study's energy at a charge of 0 isn't plain r²SCAN's, whose self-interaction tends to spread a carrier. The trapped hole's energy is taken from its orbital, as calculated in the same structure without that carrier.", "At a charge of −1, its 2 nearest Se (at first 2.78 Å away) move by under 0.05 Å on average, its 2 nearest Te (at first 2.89 Å away) move about 0.05 Å inwards, and its 4 nearest Ag (at first 2.96 Å away) move about 0.15 Å inwards."]}, "run_times": {"this_property": ["Our DFT code, r²SCAN single point (8 atoms, 64 k-points): 11 s on 4 vCPUs (AMD EPYC).", "Our DFT code, HSE06 single point with band energies (8 atoms, 64 k-points, bands at 1 k-point): 46 s on 16 vCPUs (AMD EPYC).", "Our DFT code, r²SCAN single point with band energies (8 atoms, 147 k-points, bands at 4 k-points): 12 s on 4 vCPUs (AMD EPYC).", "Our DFT code, r²SCAN DFPT Γ-point phonons, permittivity and Born charges with their ground state (8 atoms, 100 k-points, further k-points of its own for the field's response): 39 s on 16 vCPUs (AMD EPYC).", "pydefect, finite-size charge corrections, 10 runs: 2 to 3 s each on 4 vCPUs, summing to 22 s.", "Its runs, timed or not, include those on the perfect crystal, and the semilocal search for the defect's structures."]}}